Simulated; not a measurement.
{"formula": "SrCaZnSb2", "space_group": "Cmc2_1", "property": "relaxed structure and formation energy", "method": {"name": "r²SCAN+rVV10", "program": "dft", "known_error": "On compounds with a large volume per atom in our tests, it missed measured formation enthalpies by 0.06 eV per atom and volumes by 1.7% on average. Its competing phases and elements may have used one too. Put on one zero, their energies agreed within 0.13 meV per atom in nine of ten, but about one magnetic run in fifty ended in another state."}, "notes": ["A learned potential took the relaxation's first steps, and DFT finished it. No distortion of lower symmetry was looked for, except any that an order of spins or orbitals brings, so the crystal may be unstable against one.", "The values with spin–orbit coupling rest on a further run, with no atom moved. All the others leave it out.", "The hull is built from a list of measured and predicted phases of these elements, in the same method. Most of those were relaxed by a learned potential and then loosely by DFT, which in a few left the potential's cell as it was.", "A label such as Sb1 counts that element's sites, in the structure's order.", "Our list of phases has no other structure of this formula, so none was compared.", "With spin–orbit coupling a gap in r²SCAN+rVV10 is usually too narrow, so it needn't be nearer the real one than the gap without."], "caution": "Some of these results are doubtful; see the notes after them.", "structure": {"cell": {"a": 4.585, "b": 17.621, "c": 7.234}, "sites": [["Sr", "4a", 0, 0.202, 0], ["Ca", "4a", 0, 0.0168, 0.282], ["Zn", "4a", 0, 0.41, 0.1233], ["Sb", "4a", 0, 0.1629, 0.5261], ["Sb", "4a", 0, 0.4365, 0.5027]], "relaxed_in": "r²SCAN+rVV10", "before_relaxation": {"source": "a calculated one from the Open Quantum Materials Database", "space_group": "Cmc2_1", "cell": {"a": 4.631, "b": 17.695, "c": 7.291}, "sites": [["Sr", "4a", 0, 0.2021, 0], ["Ca", "4a", 0, 0.0158, 0.2827], ["Zn", "4a", 0, 0.4094, 0.1244], ["Sb", "4a", 0, 0.1633, 0.5241], ["Sb", "4a", 0, 0.4358, 0.5054]]}}, "values": {"formation_energy_eV_per_atom": -1.009, "energy_above_hull_meV_per_atom": 0, "cohesive_energy_eV_per_atom": 3.3, "band_gap_eV": 0.4, "gap_is_direct": false, "least_direct_gap_eV": 0.69, "density_g_per_cm3": 4.96, "volume_Å3_per_atom": 29.22, "magnetic_order": "none", "formation_energy_with_spin_orbit_eV_per_atom": -1.009, "band_gap_with_spin_orbit_eV": 0.25, "least_direct_gap_with_spin_orbit_eV": 0.54, "dimensions_of_bonding": 3, "is_polar": true, "nearest_neighbours_Å": {"Zn–Sb": 2.72, "Ca–Sb": 3.12, "Sr–Sb": 3.31}, "neighbours": {"Sr": "6 Sb at 3.31 to 3.87 Å, 1 Zn at 3.77 Å and 1 Ca at 3.85 Å", "Ca": "6 Sb (5 at 3.12 to 3.16 and 1 at 3.67 Å), 4 Zn (2 at 3.18 and 2 at 3.61 Å), 2 Ca at 3.67 Å and 1 Sr at 3.85 Å", "Zn": "4 Sb (2 at 2.72, 1 at 2.78 and 1 at 2.84 Å), 4 Ca (2 at 3.18 and 2 at 3.61 Å) and 1 Sr at 3.77 Å", "Sb1": "2 Zn at 2.72 Å (115° apart), 2 Ca at 3.12 and 3.67 Å and 4 Sr (2 at 3.31, 1 at 3.50 and 1 at 3.87 Å)", "Sb2": "2 Zn at 2.78 and 2.84 Å (118° apart), 4 Ca (2 at 3.13 and 2 at 3.16 Å) and 2 Sr at 3.35 Å"}, "lowest_mixture_of_other_formulas": [{"formula": "Ca2ZnSb2", "space_group": "Pnma", "share_of_atoms": 0.5, "formation_energy_eV_per_atom": -0.956, "structure_is_by_analogy": true}, {"formula": "Sr2ZnSb2", "space_group": "Ibam", "share_of_atoms": 0.5, "formation_energy_eV_per_atom": -1.017, "structure_is_by_analogy": true}], "energy_above_that_mixture_meV_per_atom": -23}, "notes_on_the_results": {"notes": ["With a gap as narrow as this crystal's, r²SCAN+rVV10 can put the wrong valley lowest, as it does in Ge.", "The formation energy is relative to fcc Sr (ferromagnetic in r²SCAN+rVV10, unlike the real metal; the moments lower it by about 8 meV per atom), fcc Ca, hcp Zn and rhombohedral Sb.", "The relaxed crystal is itself among the listed phases, one from OQMD.", "No moments survive from a start with parallel spins.", "The band gap is indirect, from Γ to the zone-boundary point k = (0, 1, 0). The least direct gap lies at a point near k = (0, 0.34, 0). Here k is in the reciprocal axes of the conventional cell.", "In r²SCAN+rVV10, a gap as narrow as this crystal's is often half the real one, or less."]}, "run_times": {"relaxation_and_ground_state": ["The learned potential PET-MAD, first guess at the structure, which DFT may not use (10 atoms): 11 s on 4 vCPUs (AMD EPYC).", "r²SCAN+rVV10 single point, 6 runs (10 atoms): from 8 s (48 k-points, light settings) to 35 s (192 k-points) on 4 vCPUs (AMD EPYC), summing to 1.9 min.", "r²SCAN+rVV10 relaxation (10 atoms, 60 k-points, 5 steps): 12 s on 16 vCPUs (AMD EPYC).", "r²SCAN+rVV10 single point with band energies (10 atoms, 120 k-points, bands at 102 k-points): 20 s on 16 vCPUs (AMD EPYC).", "r²SCAN+rVV10 single point with band energies, 3 runs (10 atoms, 120 k-points): from 20 s (bands at 14 k-points) to 29 s (bands at 18 k-points) on 4 vCPUs (AMD EPYC), summing to 74 s.", "r²SCAN+rVV10+SOC single point with band energies, 2 runs (10 atoms, 48 k-points): 30 s (bands at 12 k-points) and 54 s (with a search for the band edges over many further k-points) on 16 vCPUs.", "Together these used 44 vCPU-minutes."]}}